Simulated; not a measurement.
{"formula": "CaV2TeO8", "space_group": "C2/m", "property": "Bader charges", "method": {"name": "r²SCAN, with Bader's analysis of the density", "program": "our DFT code", "known_error": "In our tests on over 100 crystals, our DFT code's and VASP's mean charges of an element differed by 0.01 e in the median, and by about 0.3 e at most, in perchlorates, where our DFT code's match a calculation with all the electrons."}, "notes": ["Sites are numbered by element in the order of the structure's list, and are given only where an element's atoms differ by 0.05 e or more.", "A Bader charge is not an oxidation state: in a salt it's usually smaller, and in an alloy it also counts how the atoms share the space.", "Our own script averages the atoms' charges, and gives any maximum of the density on a bond between two like atoms of a non-metal or metalloid to those atoms.", "The values leave out spin–orbit coupling.", "The remaining notes are on the crystal's structure and ground state.", "The gap in r²SCAN is typically 20 to 30% too narrow, by our tests."], "structure": {"cell": {"a": 8.64, "b": 5.789, "c": 7.102, "beta": 89.97}, "sites": [["Ca", "2a", 0, 0, 0], ["V", "4i", 0.3637, 0, 0.2629], ["Te", "2c", 0, 0, 0.5], ["O", "4i", 0.2424, 0, 0.4524], ["O", "4i", 0.265, 0, 0.0665], ["O", "8j", 0.024, 0.2449, 0.7286]], "relaxed_in": "r²SCAN", "starting_structure": "a calculated one from the Alexandria database"}, "values": {"mean_charges_e": {"Ca": 1.67, "V": 2.25, "Te": 2.54, "O": -1.09}, "charges_of_unlike_sites_e": {"O1": -1.05, "O2": -0.98, "O3": -1.16}, "mean_basin_volumes_Å3": {"Ca": 12.4, "V": 7.8, "Te": 13.4, "O": 16.9}}, "ground_state": {"method": "r²SCAN", "program": "our DFT code", "energy_above_hull_meV_per_atom": 58, "magnetic_order": "none"}, "run_times": {"this_property": ["Our DFT code, r²SCAN single point with Bader charges (12 atoms, 245 k-points): 24 s on 4 vCPUs (AMD EPYC)."]}}